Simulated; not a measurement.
{"formula": "C18H15ClN2O2S", "space_group": "P-1", "property": "electric field gradients and quadrupole couplings", "method": {"name": "r²SCAN+rVV10", "program": "dft", "known_error": "In our tests on 74 crystals, 83 quadrupole couplings of various elements lay typically 10% from the measured ones, and within 25% four times in five, though small ones can be far off."}, "notes": ["The gradients are for atoms at rest. Vzz is the tensor's principal value of largest size. A coupling is the size of eQVzz/h, for the isotope's tabulated quadrupole moment Q (Stone, IAEA, INDC(NDS)-0833, 2021). A site's number counts its element's sites in the structure's order.", "Our tests had no ²H, and no ¹⁴N in a molecule. Where water or a CH₃, NH₃ or NH₄ group turns, a measured coupling is an average, and can be far smaller.", "The remaining notes are on the crystal's structure and ground state.", "In a crystal of molecules, the gap in r²SCAN+rVV10 was typically 35 to 45% narrower than by G₀W₀ in our tests."], "values": {"sites": {"C1": {"Vzz_1e21_V_per_m2": 2.41, "asymmetry": 0.22}, "C2": {"Vzz_1e21_V_per_m2": 3.11, "asymmetry": 0.16}, "C3": {"Vzz_1e21_V_per_m2": 3.66, "asymmetry": 0.12}, "C4": {"Vzz_1e21_V_per_m2": 2.55, "asymmetry": 0.23}, "C5": {"Vzz_1e21_V_per_m2": 3.07, "asymmetry": 0.18}, "C6": {"Vzz_1e21_V_per_m2": -3.56, "asymmetry": 0.73}, "C7": {"Vzz_1e21_V_per_m2": 2.77, "asymmetry": 0.42}, "C8": {"Vzz_1e21_V_per_m2": 2.3, "asymmetry": 0.47}, "C9": {"Vzz_1e21_V_per_m2": 2.22, "asymmetry": 0.56}, "C10": {"Vzz_1e21_V_per_m2": 3.05, "asymmetry": 0.18}, "C11": {"Vzz_1e21_V_per_m2": 3.1, "asymmetry": 0.47}, "C12": {"Vzz_1e21_V_per_m2": 2.78, "asymmetry": 0.69}, "C13": {"Vzz_1e21_V_per_m2": 0.54, "asymmetry": 0.24}, "C14": {"Vzz_1e21_V_per_m2": 2.85, "asymmetry": 0.06}, "C15": {"Vzz_1e21_V_per_m2": 3.24, "asymmetry": 0.54}, "C16": {"Vzz_1e21_V_per_m2": -2.1, "asymmetry": 0.2}, "C17": {"Vzz_1e21_V_per_m2": 3.25, "asymmetry": 0.2}, "C18": {"Vzz_1e21_V_per_m2": 2.04, "asymmetry": 0.18}, "H1": {"Vzz_1e21_V_per_m2": 2.75, "asymmetry": 0.07, "isotope": "2H", "quadrupole_coupling_size_MHz": 0.19, "highest_NQR_line_MHz": 0.146}, "H2": {"Vzz_1e21_V_per_m2": 2.9, "asymmetry": 0.07, "isotope": "2H", "quadrupole_coupling_size_MHz": 0.2, "highest_NQR_line_MHz": 0.154}, "H3": {"Vzz_1e21_V_per_m2": 2.85, "asymmetry": 0.05, "isotope": "2H", "quadrupole_coupling_size_MHz": 0.197, "highest_NQR_line_MHz": 0.15}, "H4": {"Vzz_1e21_V_per_m2": 2.78, "asymmetry": 0.06, "isotope": "2H", "quadrupole_coupling_size_MHz": 0.192, "highest_NQR_line_MHz": 0.147}, "H5": {"Vzz_1e21_V_per_m2": 2.82, "asymmetry": 0.04, "isotope": "2H", "quadrupole_coupling_size_MHz": 0.195, "highest_NQR_line_MHz": 0.148}, "H6": {"Vzz_1e21_V_per_m2": 2.85, "asymmetry": 0.06, "isotope": "2H", "quadrupole_coupling_size_MHz": 0.197, "highest_NQR_line_MHz": 0.151}, "H7": {"Vzz_1e21_V_per_m2": 2.85, "asymmetry": 0.07, "isotope": "2H", "quadrupole_coupling_size_MHz": 0.197, "highest_NQR_line_MHz": 0.151}, "H8": {"Vzz_1e21_V_per_m2": 2.74, "asymmetry": 0.03, "isotope": "2H", "quadrupole_coupling_size_MHz": 0.19, "highest_NQR_line_MHz": 0.144}, "H9": {"Vzz_1e21_V_per_m2": 2.79, "asymmetry": 0.02, "isotope": "2H", "quadrupole_coupling_size_MHz": 0.193, "highest_NQR_line_MHz": 0.146}, "H10": {"Vzz_1e21_V_per_m2": 2.75, "asymmetry": 0.06, "isotope": "2H", "quadrupole_coupling_size_MHz": 0.19, "highest_NQR_line_MHz": 0.145}, "H11": {"Vzz_1e21_V_per_m2": 2.8, "asymmetry": 0.04, "isotope": "2H", "quadrupole_coupling_size_MHz": 0.193, "highest_NQR_line_MHz": 0.147}, "H12": {"Vzz_1e21_V_per_m2": 2.79, "asymmetry": 0.06, "isotope": "2H", "quadrupole_coupling_size_MHz": 0.193, "highest_NQR_line_MHz": 0.148}, "H13": {"Vzz_1e21_V_per_m2": 2.72, "asymmetry": 0.05, "isotope": "2H", "quadrupole_coupling_size_MHz": 0.188, "highest_NQR_line_MHz": 0.144}, "H14": {"Vzz_1e21_V_per_m2": 2.86, "asymmetry": 0.04, "isotope": "2H", "quadrupole_coupling_size_MHz": 0.198, "highest_NQR_line_MHz": 0.15}, "H15": {"Vzz_1e21_V_per_m2": 2.7, "asymmetry": 0.04, "isotope": "2H", "quadrupole_coupling_size_MHz": 0.186, "highest_NQR_line_MHz": 0.142}, "O1": {"Vzz_1e21_V_per_m2": 12.2, "asymmetry": 0.14, "isotope": "17O", "quadrupole_coupling_size_MHz": 7.53, "highest_NQR_line_MHz": 2.25}, "O2": {"Vzz_1e21_V_per_m2": 12.2, "asymmetry": 0.19, "isotope": "17O", "quadrupole_coupling_size_MHz": 7.56, "highest_NQR_line_MHz": 2.25}, "N1": {"Vzz_1e21_V_per_m2": -9.93, "asymmetry": 0.27, "isotope": "14N", "quadrupole_coupling_size_MHz": 4.91, "highest_NQR_line_MHz": 4.01}, "N2": {"Vzz_1e21_V_per_m2": -9.47, "asymmetry": 0.25, "isotope": "14N", "quadrupole_coupling_size_MHz": 4.68, "highest_NQR_line_MHz": 3.81}, "S": {"Vzz_1e21_V_per_m2": -1.55, "asymmetry": 0.11, "isotope": "33S", "quadrupole_coupling_size_MHz": 2.6, "highest_NQR_line_MHz": 1.3}, "Cl": {"Vzz_1e21_V_per_m2": 35.0, "asymmetry": 0.12, "Vzz_axis": "towards a neighbouring C", "isotope": "35Cl", "quadrupole_coupling_size_MHz": 69.2, "highest_NQR_line_MHz": 34.7}}}, "structure": {"cell": {"a": 7.88, "b": 10.061, "c": 10.409, "alpha": 86, "beta": 83.6, "gamma": 81.45}, "sites": [["C", "2i", 0.0052, 0.2368, 0.3985], ["C", "2i", 0.0201, 0.2034, 0.2697], ["C", "2i", 0.0287, 0.5968, 0.3593], ["C", "2i", 0.0617, 0.5407, 0.24], ["C", "2i", 0.1009, 0.1057, 0.5947], ["C", "2i", 0.1152, 0.7512, 0.8035], ["C", "2i", 0.143, 0.1808, 0.4804], ["C", "2i", 0.1436, 0.6771, 0.5537], ["C", "2i", 0.166, 0.6208, 0.4244], ["C", "2i", 0.224, 0.0641, 0.6794], ["C", "2i", 0.2314, 0.5061, 0.1872], ["C", "2i", 0.2629, 0.6747, 0.7474], ["C", "2i", 0.2742, 0.4361, 0.0633], ["C", "2i", 0.312, 0.207, 0.448], ["C", "2i", 0.3321, 0.5828, 0.3632], ["C", "2i", 0.3897, 0.097, 0.6488], ["C", "2i", 0.4361, 0.1657, 0.5329], ["C", "2i", 0.4644, 0.1778, 0.8817], ["H", "2i", 0.0299, 0.9156, 0.3814], ["H", "2i", 0.0439, 0.4797, 0.8104], ["H", "2i", 0.1032, 0.3821, 0.5979], ["H", "2i", 0.134, 0.1394, 0.2298], ["H", "2i", 0.1582, 0.4224, 0.0205], ["H", "2i", 0.1919, 0.008, 0.7694], ["H", "2i", 0.3458, 0.2633, 0.3586], ["H", "2i", 0.3476, 0.3368, 0.0821], ["H", "2i", 0.3549, 0.4913, 0.993], ["H", "2i", 0.3739, 0.6404, 0.8004], ["H", "2i", 0.3326, 0.166, 0.9195], ["H", "2i", 0.4438, 0.5963, 0.4105], ["H", "2i", 0.4515, 0.8439, 0.0408], ["H", "2i", 0.433, 0.813, 0.4902], ["H", "2i", 0.4727, 0.278, 0.8363], ["O", "2i", 0.2931, 0.9178, 0.2929], ["O", "2i", 0.4801, 0.075, 0.1752], ["N", "2i", 0.2737, 0.637, 0.6268], ["N", "2i", 0.3648, 0.5279, 0.2487], ["S", "2i", 0.4617, 0.9426, 0.2347], ["Cl", "2i", 0.1029, 0.7913, 0.9643]], "relaxed_in": "r²SCAN+rVV10", "starting_structure": "a measured one from the Crystallography Open Database"}, "ground_state": {"method": "r²SCAN+rVV10", "program": "dft", "energy_above_hull_meV_per_atom": 258, "magnetic_order": "none"}, "notes_on_the_results": {"notes": ["By Löwdin's projections, Cl's p orbital along the axis of Vzz holds 1.27 electrons, and the two across it 1.94 each on average. These counts move charge from anions to cations, so they compare only between sites with like neighbours, and to about 0.03 electron. In our tests such counts followed large changes of a gradient, but not always those of about 10%.", "The remaining notes are on the crystal's structure and ground state.", "Its volume ends 6% smaller than in the measured structure from which it began. The calculation leaves out thermal and zero-point expansion."]}, "run_times": {"this_property": ["r²SCAN+rVV10 single point with electric field gradients (78 atoms, 60 k-points): 22 s on 16 vCPUs (AMD EPYC).", "r²SCAN+rVV10 single point (78 atoms, 60 k-points): 35 s on 16 vCPUs (AMD EPYC).", "Together these used 15 vCPU-minutes."]}}